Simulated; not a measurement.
{"title": "The residual resistivity of Ru (hcp) with Cu on sites of Ru, 12.0 for each 100 of all its sites", "composition, at.%": {"Ru": 88.0, "Cu": 12.0}, "the perfect crystal": "Ru (hcp), P6_3/mmc (194)", "series": ["The residual resistivity of Ru (hcp) with Cu on sites of Ru", "The residual resistivity of Ru (hcp) with defects, about 12 for each 100 of all the crystal's sites", "The residual resistivity of metals with Cu on sites of the host, about 12 for each 100 of all the crystal's sites"], "method": "The Kubo–Greenwood formula, summed by our own script on the levels and velocities of plane-wave PAW DFT in VASP 6.6.1, in r²SCAN, PBEsol and LDA, all on structures that PBEsol relaxed at 400 eV on 2×2×2 k-points. Each method has one self-consistent run on each cell, on 8 other inequivalent k-points, at 400 eV, with a Gaussian smearing of 0.1 eV and the PBE PAW datasets Cu and Ru. The runs have no spin, and no moments were tried. A periodic cell conducts perfectly by itself, so each one's conductivity, as a mean over directions, was summed with an added scattering rate η of 0.1 to 0.5 eV (a Lorentzian's half width), and fitted to 1/(ρ + aη) + cη. The result is the cells' mean ρ, and the extrapolation is our own. The atoms are at rest, so it leaves out phonons, as well as grain boundaries, surfaces, spin–orbit coupling and localisation beyond the cell.", "structures found by": "Three supercells of different shapes each had 192 Ru sites. In each, 23 random Ru atoms were replaced by Cu. Each cell was shaken and relaxed on the learned potential PET-MAD, and PBEsol then relaxed its atoms and its cell. The disorder is frozen in, and wasn't annealed. We didn't calculate whether the crystal would hold so much, or would hold it in this form, so a real film may instead have other defects, clusters or a second phase.", "our tests": "We compared about 680 of our results with about 3 defects for each 100 sites, in PBEsol, with the dilute limit by another method and program, which they needn't match exactly. In hosts with ample carriers, about 530 defects with no spin gave a median of 0.99 times that limit, with four fifths between 0.78 and 1.22 times, and all between 0.3 and 2.5. Another 70 weak scatterers, whose limit is under 5 µΩ·cm, gave 0.8 to 2.3 times, and 34 that were run with spin 0.2 to 1.9. In semimetals and other hosts with few carriers, 46 gave 0.1 to 3.3 times. That leaves out the cases that we call unresolved and ten whose guests lay in another place, and no larger amount was compared. The functionals share these errors, so their spread is no bound on them.", "lab check": "This method narrowly passed its lab check on crystals. r²SCAN (or PBEsol, for three with moments) was off by a factor of 1.32 on average, where our limit for passing is 1.35, against the measured residual resistivities of 21 crystals with 2 to 26% of vacancies or solutes. It gave 0.6 to 1.3 times the measured value, but 3.5 times for one nitride whose perfect crystal is unstable. It put in the right order all ten pairs that differ only in amount, and whose measured values differ by over 20%. None had interstitials or exchanged atoms, and none was of NiAl, TiN, Ru, Mo, Rh or Ir.", "results": {"r²SCAN": {"the residual resistivity, in µΩ·cm": 48.5, "the same from each cell alone, µΩ·cm": [46.5, 50.1, 48.9], "the same from η of 0.2 to 0.6 eV, µΩ·cm": 49.3, "the same for the perfect crystal, which should give zero, µΩ·cm": 0.3, "states at the Fermi level, per eV and atom": 0.83, "the perfect crystal's states there": 0.83}, "PBEsol": {"the residual resistivity, in µΩ·cm": 48.9, "the same from each cell alone, µΩ·cm": [48.3, 49.8, 48.7], "the same from η of 0.2 to 0.6 eV, µΩ·cm": 49.7, "the same for the perfect crystal, which should give zero, µΩ·cm": 0.3, "states at the Fermi level, per eV and atom": 0.86, "the perfect crystal's states there": 0.85}, "LDA": {"the residual resistivity, in µΩ·cm": 48.2, "the same from each cell alone, µΩ·cm": [46.9, 49.2, 48.3], "the same from η of 0.2 to 0.6 eV, µΩ·cm": 48.9, "the same for the perfect crystal, which should give zero, µΩ·cm": 0.3, "states at the Fermi level, per eV and atom": 0.86, "the perfect crystal's states there": 0.86}}, "the methods' range, as % of their mean": 1, "the resistivity over the number of defects for each 100 of all the sites, µΩ·cm": {"r²SCAN": 4.0, "PBEsol": 4.1, "LDA": 4.0}, "each element's rough share of the states at the Fermi level within the atoms' spheres, in r²SCAN, %": {"Ru": 94, "Cu": 6}, "the relaxed cells, in PBEsol": {"density, g/cm³": 12.3, "the perfect crystal's density, g/cm³": 12.7, "swelling over the perfect crystal with as many sites, % by volume (unsure by 0.5 points or more)": -1.3, "the largest principal strain of any cell against the perfect crystal, at equal volumes, % (unsure by up to 2 points)": 0.4, "rms move of the atoms from their sites, Å": 0.03, "shortest and typical distance from an atom of the first element to the nearest of the second, Å": {"Cu–Cu": [2.54, 2.62], "Cu–Ru": [2.58, 2.6], "Ru–Ru": [2.56, 2.59]}}, "the first cell": {"vectors, Å": [[5.332, -9.243, -8.459], [10.666, 0.0, 8.46], [-5.34, -9.257, 8.469]], "atoms, Å": [["Cu", -0.01, -12.34, 1.05], ["Cu", 4.01, -14.65, 5.3], ["Cu", 5.3, -12.34, 5.3], ["Cu", 4.01, -10.0, 1.07], ["Cu", 4.02, -10.02, 5.28], ["Cu", 4.01, -8.46, 3.19], ["Cu", 2.67, -7.7, 9.5], ["Cu", 7.95, -16.96, 5.33], ["Cu", 6.67, -8.48, -1.06], ["Cu", 5.33, -6.17, 3.16], ["Cu", 5.32, -6.16, 7.44], ["Cu", 9.31, -14.67, 5.28], ["Cu", 8.02, -12.32, 1.08], ["Cu", 6.68, -8.48, -5.29], ["Cu", 10.64, -10.8, 3.15], ["Cu", 10.65, -10.8, 7.43], ["Cu", 8.0, -7.68, -3.19], ["Cu", 6.66, -3.88, 3.18], ["Cu", 10.64, -12.34, 1.07], ["Cu", 10.68, -10.78, -1.06], ["Cu", 6.67, -0.74, 5.32], ["Cu", 11.98, -8.5, -1.07], ["Cu", 1.33, -3.86, -1.06], ["Ru", 1.33, -14.64, 1.08], ["Ru", 2.67, -15.41, 3.15], ["Ru", 1.34, -13.07, 3.2], ["Ru", 0.02, -12.35, 5.3], ["Ru", 1.32, -13.12, 7.43], ["Ru", -1.32, -10.02, 5.3], ["Ru", 0.0, -10.8, 7.41], ["Ru", -2.69, -7.71, 5.28], ["Ru", -1.34, -8.5, 7.42], ["Ru", 2.66, -16.94, 1.04], ["Ru", 4.0, -17.73, 3.15], ["Ru", 5.32, -15.42, 7.4], ["Ru", 2.68, -12.32, 1.05], ["Ru", 3.99, -13.13, 3.14], ["Ru", 2.67, -12.34, 5.31], ["Ru", 4.0, -13.14, 7.44], ["Ru", 1.34, -10.04, 1.09], ["Ru", 2.71, -10.79, 3.18], ["Ru", 1.35, -10.03, 5.3], ["Ru", 2.69, -10.78, 7.43], ["Ru", 1.33, -10.02, 9.54], ["Ru", 2.66, -10.78, 11.63], ["Ru", 0.01, -7.71, 1.05], ["Ru", 1.34, -8.49, 3.18], ["Ru", -0.01, -7.71, 5.28], ["Ru", 1.34, -8.48, 7.39], ["Ru", 0.01, -7.69, 9.53], ["Ru", 1.34, -8.46, 11.63], ["Ru", -1.34, -5.4, 5.29], ["Ru", 0.02, -6.17, 7.43], ["Ru", 4.0, -14.65, 1.07], ["Ru", 5.31, -15.42, 3.18], ["Ru", 2.66, -12.32, -3.17], ["Ru", 4.01, -13.08, -1.05], ["Ru", 6.66, -14.63, 5.29], ["Ru", 8.01, -15.4, 7.43], ["Ru", 5.33, -12.34, 1.08], ["Ru", 6.63, -13.08, 3.2], ["Ru", 6.65, -13.11, 7.43], ["Ru", 5.34, -12.33, 9.52], ["Ru", 6.64, -13.11, 11.63], ["Ru", 3.99, -10.02, -3.17], ["Ru", 5.32, -10.79, -1.08], ["Ru", 5.32, -10.8, 3.17], ["Ru", 5.34, -10.8, 7.44], ["Ru", 4.0, -10.02, 9.51], ["Ru", 5.32, -10.79, 11.63], ["Ru", 2.68, -7.7, -3.17], ["Ru", 3.99, -8.49, -1.07], ["Ru", 2.67, -7.71, 1.05], ["Ru", 2.67, -7.7, 5.33], ["Ru", 4.0, -8.49, 7.38], ["Ru", 3.93, -8.48, 11.65], ["Ru", 9.33, -17.73, 7.43], ["Ru", 1.33, -5.41, 1.07], ["Ru", 2.67, -6.16, 3.19], ["Ru", 1.34, -5.4, 5.29], ["Ru", 2.66, -6.14, 7.38], ["Ru", 6.66, -14.62, 1.09], ["Ru", 8.0, -15.43, 3.16], ["Ru", -0.01, -3.09, 1.08], ["Ru", 1.36, -3.87, 3.17], ["Ru", 5.35, -12.32, -3.17], ["Ru", 6.66, -13.1, -1.07], ["Ru", 9.33, -14.66, 9.53], ["Ru", 0.0, -15.42, 3.18], ["Ru", 7.97, -12.33, 5.27], ["Ru", 9.31, -13.14, 7.39], ["Ru", 8.0, -12.34, 9.51], ["Ru", -1.31, -13.12, 3.19], ["Ru", 6.64, -10.02, 1.08], ["Ru", 7.98, -10.79, 3.19], ["Ru", 6.68, -10.03, 5.29], ["Ru", 7.98, -10.79, 7.41], ["Ru", 6.66, -10.02, 9.53], ["Ru", 8.0, -10.79, 11.63], ["Ru", 6.63, -10.01, 13.76], ["Ru", -2.67, -10.79, 7.4], ["Ru", 5.37, -7.73, -3.18], ["Ru", 5.32, -7.71, 1.05], ["Ru", 6.65, -8.49, 3.17], ["Ru", 5.33, -7.67, 5.32], ["Ru", 6.67, -8.5, 7.4], ["Ru", 5.32, -7.69, 9.54], ["Ru", 6.65, -8.49, 11.64], ["Ru", 5.31, -7.71, 13.75], ["Ru", -4.02, -8.48, 7.43], ["Ru", 4.0, -5.39, -3.15], ["Ru", 5.34, -6.18, -1.06], ["Ru", 4.01, -5.4, 1.04], ["Ru", 4.06, -5.37, 5.28], ["Ru", 4.0, -5.38, 9.55], ["Ru", 5.33, -6.16, 11.6], ["Ru", 10.66, -15.42, 7.43], ["Ru", -2.67, -12.36, 5.28], ["Ru", 4.02, -3.86, -1.05], ["Ru", 2.67, -3.08, 1.08], ["Ru", 4.0, -3.82, 3.18], ["Ru", 2.66, -3.09, 5.31], ["Ru", 4.0, -3.82, 7.4], ["Ru", 9.32, -13.11, 3.22], ["Ru", 1.33, -0.77, 1.02], ["Ru", 2.67, -1.56, 3.2], ["Ru", 6.67, -9.98, -3.18], ["Ru", 8.01, -10.81, -1.06], ["Ru", 0.0, -16.97, 1.05], ["Ru", 10.63, -12.29, 5.29], ["Ru", 1.32, -13.12, -1.07], ["Ru", 9.35, -10.0, 1.04], ["Ru", 9.35, -10.02, 5.28], ["Ru", 9.35, -10.02, 9.54], ["Ru", -0.01, -10.82, 3.19], ["Ru", 9.31, -8.47, -1.06], ["Ru", 7.99, -7.74, 1.08], ["Ru", 9.31, -8.45, 3.18], ["Ru", 7.98, -7.73, 5.29], ["Ru", 9.34, -8.46, 7.41], ["Ru", 7.98, -7.71, 9.52], ["Ru", -1.33, -8.48, 3.17], ["Ru", 1.34, -14.63, 5.29], ["Ru", 8.02, -6.19, -1.02], ["Ru", 6.65, -5.41, 1.01], ["Ru", 8.0, -6.18, 3.18], ["Ru", 6.63, -5.44, 5.31], ["Ru", 7.98, -6.18, 7.4], ["Ru", 6.66, -5.41, 9.54], ["Ru", 7.98, -6.15, 11.63], ["Ru", 11.98, -14.65, 5.3], ["Ru", 2.65, -15.4, -1.05], ["Ru", 5.36, -3.07, 1.05], ["Ru", 5.33, -3.05, 5.29], ["Ru", 6.65, -3.84, 7.38], ["Ru", 11.99, -13.11, 3.21], ["Ru", -1.34, -10.04, 9.54], ["Ru", 5.36, -1.52, 3.18], ["Ru", 9.34, -10.0, -3.18], ["Ru", 11.94, -10.05, 5.3], ["Ru", 2.67, -10.79, -1.07], ["Ru", 10.65, -7.73, 1.07], ["Ru", 12.01, -8.48, 3.18], ["Ru", 10.67, -7.71, 5.29], ["Ru", 1.35, -8.47, -1.06], ["Ru", 9.33, -5.4, 1.06], ["Ru", 10.64, -6.17, 3.16], ["Ru", 9.32, -5.36, 5.29], ["Ru", 10.64, -6.17, 7.4], ["Ru", 9.33, -5.39, 9.52], ["Ru", 0.02, -6.17, 3.18], ["Ru", 2.64, -12.34, 9.51], ["Ru", 9.33, -3.84, 3.16], ["Ru", 7.97, -3.08, 5.31], ["Ru", 9.31, -3.84, 7.4], ["Ru", 8.0, -3.1, 9.52], ["Ru", -1.33, -3.84, 3.18], ["Ru", 8.0, -1.56, 7.44], ["Ru", 11.97, -10.04, 1.07], ["Ru", 13.31, -10.8, 3.16], ["Ru", 5.3, -16.96, 5.29], ["Ru", 13.31, -7.72, 1.06], ["Ru", 3.99, -8.48, -5.29], ["Ru", 6.66, -14.66, 9.51], ["Ru", 13.33, -6.18, 3.17], ["Ru", 11.99, -5.39, 5.26], ["Ru", 2.67, -6.18, -1.05], ["Ru", 10.66, -3.06, 5.26], ["Ru", 3.99, -10.04, 13.77], ["Ru", 10.65, -1.54, 7.41], ["Ru", 14.67, -10.01, 1.07], ["Ru", 5.31, -10.79, -5.27]]}, "run_times": ["relaxations with the learned potential PET-MAD, and not DFT, 4 runs (192 atoms): 18 to 36 s each on 4 vCPUs (AMD EPYC, Intel Xeon).", "PBEsol relaxation, in VASP, 4 runs (192 atoms): 1,174 to 4,164 s each on 32 vCPUs (AMD EPYC, Intel Xeon).", "r²SCAN single point with optical matrix elements, in VASP, 6 runs (192 atoms): 1,785 to 5,188 s each on 32 vCPUs (AMD EPYC, Intel Xeon).", "PBEsol single point with optical matrix elements, in VASP, 6 runs (192 atoms): 1,512 to 4,713 s each on 32 vCPUs (AMD EPYC, Intel Xeon).", "LDA single point with optical matrix elements, in VASP, 6 runs (192 atoms): 1,938 to 4,256 s each on 32 vCPUs (AMD EPYC)."]}